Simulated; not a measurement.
{"formula": "KIn2PuBr6", "space_group": "R3", "property": "Bader charges", "method": {"name": "r²SCAN+U (U = 1 eV on Pu), with Bader's analysis of the density", "program": "our DFT code", "known_error": "In our tests on over 100 crystals, our DFT code's and VASP's mean charges of an element differed by 0.01 e in the median, and by about 0.3 e at most, in perchlorates, where our DFT code's match a calculation with all the electrons."}, "notes": ["A Bader charge is not an oxidation state: in a salt it's usually smaller, and in an alloy it also counts how the atoms share the space.", "Our own script averages the atoms' charges, and gives any maximum of the density on a bond between two like atoms of a non-metal or metalloid to those atoms.", "The values leave out spin–orbit coupling.", "The remaining notes are on the crystal's structure and ground state.", "r²SCAN+U can choose the wrong magnetic order, or give one to a crystal that really has none."], "caution": "The crystal's structure or ground state is in some doubt; see the notes after the results.", "structure": {"cell": {"a": 8.207, "c": 20.187}, "sites": [["K", "3a", 0, 0, 0], ["In", "3a", 0, 0, 0.2104], ["In", "3a", 0, 0, 0.7192], ["Pu", "3a", 0, 0, 0.5106], ["Br", "9b", 0.0138, 0.7355, 0.6031], ["Br", "9b", 0.069, 0.3395, 0.104]], "relaxed_in": "r²SCAN+U (U = 1 eV on Pu)", "starting_structure": "a calculated one from the Alexandria database"}, "values": {"mean_charges_e": {"K": 0.86, "In": 0.75, "Pu": 1.95, "Br": -0.72}, "mean_basin_volumes_Å3": {"K": 22.1, "In": 34.3, "Pu": 21.8, "Br": 43.2}}, "ground_state": {"method": "r²SCAN+U", "program": "our DFT code", "energy_above_hull_meV_per_atom": 31, "magnetic_order": "ferromagnetic", "kind_of_order_is_decided_in_this_method": false}, "notes_on_the_results": {"notes": ["The basins leave out 5% of the cell, where the density is under 0.001 electrons per bohr³.", "The remaining notes are on the crystal's structure and ground state.", "The ground state's moments on plutonium are the spins alone, without the orbital moments that spin–orbit coupling brings. The real moments on plutonium, and their order, may be quite different, or they may vanish.", "The magnetic order is undecided, since the lowest states are too close to rank with confidence. The spins lie 8.2 Å or more apart and hardly couple, so they would be paramagnetic at all but the lowest temperatures.", "The gap depends on the order: in r²SCAN+U and on the same k-points, another state, with opposed spins and no net moment, has a gap that is 0.07 eV wider.", "An order of the f orbitals strains the crystal by up to 0.3% and shifts atoms by up to 0.04 Å, which is averaged out in the structure that is given."]}, "run_times": {"this_property": ["Our DFT code, r²SCAN+U single point with Bader charges (10 atoms, 144 k-points, spin-polarised): 69 s on 16 vCPUs (AMD EPYC)."]}}